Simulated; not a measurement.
{"formula": "La2Cu3Sn", "space_group": "Fmmm", "property": "optical response and colour of a metal", "method": {"name": "r²SCAN", "program": "dft", "known_error": "In our tests on 21 metals, its reflectance near 633 nm missed the measured one by 4 percentage points in the median, but by 19 to 28 in copper, TiN and AuAl₂, and in an earlier test by 38 in VN."}, "notes": ["The spectrum is that of independent particles, without local fields or spin–orbit coupling. The free electrons' damping isn't calculated, but taken as 0.1 eV. The transitions between bands are smeared by 0.1 eV, and their lifetimes, which would smooth peaks and dips, are left out.", "A reflectance is a flat surface's at normal incidence, and the colour is that of its mirror reflection in daylight. They and ε are means over polarisations. The film is free-standing and has that mean ε, and the sunlight is AM1.5G. The sphere is far smaller than the wavelength, and a value for a range is a mean over photon energy.", "r²SCAN puts the filled d bands of Cu too high, so any transitions from them begin too low, in a true metal by some tenths of an eV. r²SCAN misplaces the f levels of La, so the transitions from or to them are unreliable.", "The lowest plasmon is taken as the first energy at which ε₁ rises through zero with an ε₂ under 2, or under 5 if that zero is sharp. The strongest peak of energy loss can lie far higher. Over 8 eV ε₁ often grazes zero, so the plasmon can be many eV wide, and another zero could have counted. Its energy hasn't been tested against measurement."], "values": {"unscreened_plasma_energy_of_free_electrons_eV": 2.79, "least_unscreened_plasma_energy_over_polarisations_eV": 2.36, "polarisation_of_plasmon_and_onset": "along b", "lowest_plasmon_eV": 12.12, "interband_onset_eV": null, "reflectance_percent": {"450 nm": 46, "550 nm": 51, "633 nm": 56, "650 nm": 56}, "permittivity_at_633_nm": {"ε1": -4.6, "ε2": 15}, "interband_ε2": {"0.5 eV": 71, "0.75 eV": 53, "1 eV": 38, "1.25 eV": 22, "1.5 eV": 18, "2 eV": 14, "3 eV": 8.1, "5 eV": 8.2}, "plasmonic_quality_−ε1/ε2_at_633_nm": 0.3, "colour_CIELAB": {"L*": 77, "a*": 5, "b*": 6, "C*": 8}, "sunlight_absorbed_by_an_opaque_piece_percent": 42, "daylight_through_a_10_nm_film_percent": 36, "width_of_hyperbolic_range_eV": 0.0, "absorption_of_a_small_sphere_in_water_um2_per_um3": {"400 to 700 nm": 24, "700 to 1350 nm": 6.5}, "mean_interband_ε2_from_800_to_2500_nm": 39}, "structure": {"cell": {"a": 8.144, "b": 8.986, "c": 15.278}, "sites": [["La", "8f", 0.25, 0.25, 0.25], ["La", "8g", 0.2298, 0, 0], ["Cu", "8i", 0, 0, 0.1629], ["Cu", "16m", 0, 0.2575, 0.4186], ["Sn", "8i", 0, 0, 0.3369]], "relaxed_in": "r²SCAN", "starting_structure": "a guess, made by putting other elements into a known structure and scaling its cell"}, "ground_state": {"method": "r²SCAN", "program": "dft", "energy_above_hull_meV_per_atom": 88, "magnetic_order": "none"}, "notes_on_the_results": {"notes": ["The free electrons' plasma energy is 2.79 eV (2.4 along a, 3.2 along b and 2.7 along c). The plasmon is given for light polarised along b, where the crystal conducts best. That polarisation's ε₁ first rises through zero at 3.63 eV, but with an ε₂ of 5.8 that is too damped to count as a plasmon. The lowest zero that is sharp, or has little loss, is the plasmon at 12.12 eV.", "Up to 8 eV, the mean ε₂ of the transitions between bands has a local peak of 8.1 at 4.8 eV. For light polarised along b, the ε₂ of the transitions between bands is already over 1 at 0.3 eV, the lowest energy that is looked at, so no onset is given. A clear window, in which it stays under 1 just above the plasmon, is looked for only where the plasmon lies under 5 eV.", "At 633 nm, depending on the polarisation, it reflects 61% along a, 54% along b and 54% along c, a contrast of 7 points.", "The absorption of a small sphere of it in water has no strong, clear peak between 0.5 and 5 eV, but rises to 58 μm² per μm³ by 5 eV. The sphere's plasmon needs ε₁ near −3.5 and a small ε₂.", "From 2.40 eV to 4.23 eV, ε₁ is negative for one polarisation and positive for another, and that is the widest of several such stretches. But to count as hyperbolic it has to be larger in size than ε₂ in both, and no such range is 0.05 eV wide. Within that stretch it comes nearest at 3.08 eV, where ε is 2.6 + 9.3i along a, −1.6 + 7.1i along b and −2.5 + 7.3i along c."]}, "run_times": {"this_property": ["r²SCAN single point with independent-particle optics (12 atoms, 243 k-points, 221 bands, k·p interpolation between the k-points): 5.8 min on 4 vCPUs (Intel Xeon)."]}}